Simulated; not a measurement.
{"formula": "CaZr2TeO8", "space_group": "Cmmm", "property": "point defect", "of": {"defect": "Al on Zr's site"}, "method": {"name": "DD-RSH-CAM supercell at one k-point, with the atoms held where r²SCAN left them after a search in PBEsol, and corrected for its size", "program": "VASP 6.6.1, with our DFT code for the band gap and the permittivities, and pydefect 0.10.1 for the correction", "known_error": "Four deep acceptors' levels were 0.4 to 1.2 eV deeper than measured."}, "notes": ["Charges from +3 to −1 were calculated, in a supercell of 48 atoms whose images lie 9.5 Å apart. There, at one mean-value k-point, away from Γ, VASP relaxed 16 defect structures with PBEsol, and then, with r²SCAN, the best at each charge that the defect held. A relaxation stops, often at its first step in the second functional, once it is predicted to gain under 4 meV more in the first or 8 meV in the second, and that gain is counted. One that runs out of steps may have up to 50 meV left. The size correction (after Kumagai and Oba) uses a static permittivity of 15.9 to 19.2 by axis.", "VASP then ran DD-RSH-CAM on four of the defect's structures and on the perfect cell, with the atoms held. Those are the states that were stable in r²SCAN or might become so, and the hybrid hasn't tested any other charge. The valence-band top is the perfect cell's highest level, moved by r²SCAN's step from its k-point to the true top, and the gap of 5.5 eV is DD-RSH-CAM's by our DFT code. These values leave out spin–orbit coupling, which hardly changes the ground state's gap. DD-RSH-CAM's share of exact exchange falls from 100% at short range to 24% at long range, which is the inverse of the crystal's electronic permittivity, and is half way between at 0.3 Å. Where a band edge is made of d levels whose shell isn't full, DD-RSH-CAM's gap can be far too wide: by 1 to 3 eV in the monoxides from MnO to NiO (Liu et al., 2020, J. Phys.: Condens. Matter 32, 015502). In our tests it is 0.7 eV too wide in TiO₂, whose shell is empty, and in LiCoO₂, whose cobalt has no moment, it is 6.5 eV where HSE06 gives 4.2.", "This Al has no valence electron left to give once the defect's charge is −1, so at +1 the further holes are on the host's atoms. Only the nearest neighbours are listed, so longer bonds may be left out.", "The remaining notes are on the crystal's structure and ground state.", "The gap in r²SCAN is typically 20 to 30% too narrow, by our tests."], "caution": "Some of these results are doubtful; see the notes after them.", "values": {"host_band_gap_eV": 5.46, "stable_charges": [2, 1, -1], "further_charges_may_be_stable": true, "transition_levels": [{"charges": "+2/+1", "above_valence_band_eV": 0.57, "below_conduction_band_eV": 4.88}, {"charges": "+1/-1", "above_valence_band_eV": 2.66, "below_conduction_band_eV": 2.8}]}, "structure": {"cell": {"a": 6.759, "b": 6.889, "c": 6.605}, "sites": [["Ca", "2a", 0, 0, 0], ["Zr", "4l", 0, 0.5, 0.2442], ["Te", "2d", 0, 0, 0.5], ["O", "4i", 0, 0.3204, 0], ["O", "4j", 0, 0.285, 0.5], ["O", "8o", 0.195, 0, 0.2894]], "relaxed_in": "r²SCAN", "starting_structure": "a calculated one from the Alexandria database"}, "ground_state": {"method": "r²SCAN", "program": "our DFT code", "energy_above_hull_meV_per_atom": 63, "magnetic_order": "none"}, "notes_on_the_results": {"notes": ["As the Fermi level rises through the gap, the defect's charge goes from +2 to +1, then −1. (+2/+1) lies 0.57 eV above the valence-band top and 4.88 eV below the conduction-band bottom. (+1/−1) lies 2.66 eV above the valence-band top and 2.80 eV below the conduction-band bottom. It takes more than one electron at once, but there the charge 0 lies 0.03 eV higher, so near that a negative U isn't shown.", "Counting from the valence-band top, the study from r²SCAN's energies, in HSE06's gap of 3.9 eV, has (+1/0) at 1.42 eV; (0/−1) at 1.49 eV. That puts (+1/0) 2.52 eV and (0/−1) 2.45 eV below HSE06's conduction-band bottom.", "At a charge of −1, it has 6 O at 1.91 to 2.20 Å, where Zr had 6 O at 2.03 to 2.25 Å. At a charge of +1, it has 6 O at 1.90 to 2.01 Å, where Zr had 6 O at 2.03 to 2.25 Å, and lies 0.4 Å off the site, and two O have formed a bond of 1.52 Å. At a charge of +2, with one unpaired electron and 65% of the atoms' spin on one O, it has 6 O at 1.89 to 1.99 Å, where Zr had 6 O at 2.03 to 2.25 Å, and lies 0.4 Å off the site, and two O have formed a bond of 1.50 Å.", "At a charge of +2, DD-RSH-CAM leaves a force of 5.7 eV/Å, net of any in the perfect cell, on an atom, so that state might gain up to some tenths of an eV by relaxing.", "In the study in r²SCAN, the last hole at a charge of +2 is bound hardly more deeply, if at all, than one that traps itself in the perfect crystal, which gains 0.57 eV with its self-interaction avoided. So it may belong or pass to the host, and that charge may not be stable."]}, "run_times": {"this_property": ["Our DFT code, r²SCAN DFPT permittivity and Born charges with their ground state (12 atoms, 72 k-points, further k-points of its own for the field's response): 7 s on 16 vCPUs (AMD EPYC).", "Our DFT code, RPA@r²SCAN dielectric matrix at one q-point with its ground state (12 atoms, 4 k-points, 642 empty bands, 150 eV screening cutoff): 7 s on 16 vCPUs (AMD EPYC).", "Our DFT code, DD-RSH-CAM single point (12 atoms, 64 k-points): 58 s on 16 vCPUs (Intel Xeon).", "Our DFT code, r²SCAN single point (12 atoms, 72 k-points): 8 s on 4 vCPUs (Intel Xeon).", "Our DFT code, HSE06 single point (12 atoms, 64 k-points): 36 s on 16 vCPUs (Intel Xeon).", "Our DFT code, r²SCAN single point with band energies (12 atoms, 108 k-points, bands at 4 k-points): 10 s on 4 vCPUs (Intel Xeon).", "Our DFT code, r²SCAN DFPT Γ-point phonons, permittivity and Born charges with their ground state (12 atoms, 72 k-points, further k-points of its own for the field's response): 27 s on 16 vCPUs (AMD EPYC).", "pydefect, finite-size charge corrections, 19 runs: 2 to 3 s each on 4 vCPUs (AMD EPYC), summing to 45 s.", "Its runs, timed or not, include those on the perfect crystal, and the semilocal search for the defect's structures."]}}